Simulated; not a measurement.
{"formula": "Hf5Ga2C3", "space_group": "R-3m", "property": "core-level shift in X-ray photoemission", "of": {"line": "Ga 2p", "reference": "gallium, in space group 64"}, "method": {"name": "r²SCAN without spin–orbit coupling, with a core electron lifted to the Fermi level on one atom in a supercell of 160 atoms, and the valence electrons relaxed (ΔSCF). Our own script subtracts the reference crystal's result", "program": "VASP 6.6.1", "known_error": "In our tests on 43 lines of metals it missed the measured shifts by 0.3 eV on average, and Pd's and Pt's in intermetallics were about 0.6 too high."}, "notes": ["A positive shift is a higher binding energy than the reference's. The initial-state part is from the level's depth in the ground state, and the screening part is positive where the hole is screened less well than in the reference. Satellites, vibrations and surfaces are left out.", "The level's depth is from the crystal's own cell, and the screening part from two runs of the supercell with the same settings, with the hole and without. There the hole's atom is a species of its own, and the others may have softer PAW files.", "The reference was calculated at its measured structure."], "values": {"binding_energy_from_the_fermi_level_eV": 1115.69, "binding_energy_shift_eV": -0.71, "initial_state_part_eV": -0.75, "screening_part_eV": 0.04, "counted_from": "the Fermi level", "reference_counted_from": "the Fermi level"}, "structure": {"cell": {"a": 3.287, "c": 49.672}, "sites": [["Hf", "3a", 0, 0, 0], ["Hf", "6c", 0, 0, 0.1918], ["Hf", "6c", 0, 0, 0.2819], ["Ga", "6c", 0, 0, 0.0967], ["C", "3b", 0, 0, 0.5], ["C", "6c", 0, 0, 0.3613]], "relaxed_in": "r²SCAN", "starting_structure": "a calculated one, made by putting other elements into a structure from the Materials Project or the Crystallography Open Database and relaxing it with the learned potential PET-OMat"}, "ground_state": {"method": "r²SCAN", "program": "our DFT code", "energy_above_hull_meV_per_atom": 9, "magnetic_order": "none"}, "run_times": {"this_property": ["VASP, r²SCAN ground state with its core levels, 2 runs: 2.0 min (4 atoms, 2,700 k-points) and 2.7 min (10 atoms, 625 k-points) on 16 vCPUs (AMD EPYC).", "VASP, r²SCAN ΔSCF core-level binding energy from a ground state and a core-hole run, 2 runs: 2.7 min (32 atoms, 36 k-points) and 62 min (160 atoms, 16 k-points) on 16 vCPUs (AMD EPYC).", "Together these used 18 vCPU-hours.", "Its runs, timed or not, include those on its reference."]}}